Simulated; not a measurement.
{"formula": "Sc3ZrRh", "space_group": "C2/m", "property": "magnetic ground state among collinear orders", "method": {"name": "r²SCAN", "program": "dft", "known_error": "On metals with no moment on V to Ni or in an f shell in our tests, it told rightly whether a magnet has a net moment or is an antiferromagnet in 4 of 7, gave moments to 7 of 18 that have no magnetic order, and made weak magnets' moments several times too large. Its competing phases and elements may have used any of our builds. Put on one zero, their energies agreed within 0.13 meV per atom in nine of ten, but about one magnetic run in fifty ended in another state."}, "notes": ["The moments are spins alone, and a site's is that within a sphere whose radius is about 0.4 of its atom's shortest bond.", "A label such as Sc2 counts that element's sites, in the structure's order.", "The polarisation is averaged over about 0.1 eV."], "caution": "Some of these results are doubtful; see the notes after them.", "values": {"magnetic_order": "ferromagnetic", "kind_of_order_is_decided_in_this_method": false, "net_moment_μB_per_formula_unit": 0.42, "magnetisation_T": 0.046, "site_moments_μB": {"Sc2": 0.11, "Sc3": 0.12, "Zr": -0.03}, "spin_polarisation_at_fermi_level_percent": 11, "list_of_orders": [{"order": "parallel spins", "energy_meV_per_magnetic_atom": 0}, {"order": "no moments", "energy_meV_per_magnetic_atom": 4.8}]}, "structure": {"cell": {"a": 17.272, "b": 3.325, "c": 7.521, "beta": 102.67}, "sites": [["Sc", "4i", 0.0039, 0, 0.205], ["Sc", "4i", 0.1814, 0, 0.8818], ["Sc", "4i", 0.1952, 0, 0.3175], ["Zr", "4i", 0.4086, 0, 0.4514], ["Rh", "4i", 0.3984, 0, 0.9425]], "relaxed_in": "r²SCAN", "starting_structure": "a calculated one from the Alexandria database"}, "ground_state": {"method": "r²SCAN", "program": "dft", "energy_above_hull_meV_per_atom": 67}, "notes_on_the_results": {"notes": ["By their coarse meshes of k-points, the list's energies can be several meV off.", "The magnetic order is undecided, since the lowest states are too close to rank with confidence. One of them has no moments, and the values are for another. DFT often gives a metal weak moments that the real one lacks, so this one's may not be real.", "This is the lowest state found from 11 collinear starts. The list's distances and energies, per magnetic atom, are from rougher runs with fewer k-points, on the structure relaxed from parallel spins. With the two compared states relaxed and with the full k-points, the best other state lies 3.1 meV per magnetic atom higher. The atoms that count as magnetic here are 2/3 of the Sc."]}}